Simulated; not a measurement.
{"formula": "CoMnS4", "space_group": "P2_1/c", "property": "electric field gradients and quadrupole couplings", "method": {"name": "r²SCAN", "program": "dft", "known_error": "In our tests on 74 crystals, none a known magnet or with a U, 83 quadrupole couplings lay typically 10% from the measured ones, but small ones can be far off, and in four salts with nearly degenerate d orbitals Fe's Mössbauer splittings were mostly 1.6 to 3 times too large."}, "notes": ["The gradients are for atoms at rest. Vzz is the tensor's principal value of largest size. A coupling is the size of eQVzz/h, for the isotope's tabulated quadrupole moment Q (Stone, IAEA, INDC(NDS)-0833, 2021). A site's number counts its element's sites in the structure's order.", "The gradients are those of the magnetic state, whose order, uneven filling of the orbitals or slight distortion can give a site a gradient or an asymmetry that the structure's symmetry forbids. Where it makes a site's atoms differ, the largest is given. An NQR line leaves out the hyperfine field of that order, which would split it.", "The remaining notes are on the crystal's structure and ground state.", "Without a U, r²SCAN can turn an insulating sulfide or selenide with moments into a metal, as r²SCAN did GaV₄S₈ in our tests, though most such metals had no gap in HSE06 either.", "r²SCAN can give a metal moments that are too large, or that the real one lacks, and can choose the wrong order."], "caution": "Some of these results are doubtful; see the notes after them.", "structure": {"cell": {"a": 5.804, "b": 5.886, "c": 5.863, "beta": 90.15}, "sites": [["Co", "2a", 0, 0, 0], ["Mn", "2d", 0.5, 0, 0.5], ["S", "4e", 0.0941, 0.1079, 0.3933], ["S", "4e", 0.385, 0.5968, 0.4045]], "relaxed_in": "r²SCAN", "starting_structure": "a calculated one from the Alexandria database"}, "values": {"sites": {"Co": {"Vzz_1e21_V_per_m2": -6.14, "asymmetry": 0.64, "Vzz_axis": "at 73° to its shortest bond (to S)", "isotope": "59Co", "quadrupole_coupling_size_MHz": 62.3, "highest_NQR_line_MHz": 12.8}, "Mn": {"Vzz_1e21_V_per_m2": -1.41, "asymmetry": 0.41, "isotope": "55Mn", "quadrupole_coupling_size_MHz": 11.3, "highest_NQR_line_MHz": 3.28}, "S1": {"Vzz_1e21_V_per_m2": 21.5, "asymmetry": 0.05, "isotope": "33S", "quadrupole_coupling_size_MHz": 36.1, "highest_NQR_line_MHz": 18.1}, "S2": {"Vzz_1e21_V_per_m2": 21.7, "asymmetry": 0.09, "isotope": "33S", "quadrupole_coupling_size_MHz": 36.4, "highest_NQR_line_MHz": 18.2}}}, "ground_state": {"method": "r²SCAN", "program": "dft", "energy_above_hull_meV_per_atom": 77, "magnetic_order": "ferrimagnetic"}, "notes_on_the_results": {"notes": ["By Löwdin's projections, Co's d orbitals hold 7.62 electrons, and dxy + dx²−y² − (dxz + dyz)/2 − dz² is −0.24, with z along the axis of Vzz. These counts move charge from anions to cations, so they compare only between sites with like neighbours, and to about 0.03 electron. A positive imbalance makes Vzz more positive, but uneven p orbitals, which aren't counted, often outweigh it.", "At Mn, S1 and S2, a coarser mesh of k-points may change the gradient by up to a quarter, or by 0.04 × 10²¹ V/m² where it is small."]}, "run_times": {"this_property": ["r²SCAN single point with electric field gradients, 2 runs (12 atoms, spin-polarised): 67 s (432 k-points) and 1.8 min (896 k-points) on 16 vCPUs (Intel Xeon).", "r²SCAN single point (12 atoms, 432 k-points, spin-polarised): 1.9 min on 16 vCPUs (Intel Xeon).", "Together these used 77 vCPU-minutes."]}}